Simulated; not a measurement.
{"formula": "MoCo3Al2", "space_group": "P4/mmm", "property": "orbital make-up of the electronic states", "method": {"name": "r²SCAN, with Löwdin's projections of the states", "program": "our DFT code", "known_error": "In our tests on 61 crystals, our DFT code and VASP agreed within 0.05 eV on a centre and 1 point on a share nine times in ten, but another choice of orbitals often changes a share by 10 to 60% of itself, and typically moves a centre by 0.1 eV, or by 0.3 for an early metal's d and 0.7 for a metal's p."}, "notes": ["Our DFT code projects the states on free atoms' orbitals, made orthogonal by Löwdin's method, and our own script averages over energy, so counts and shares are approximate.", "A shell's centre is the mean energy of the middle 80% of its filled states, over all its element's atoms, and its marks are the means around their 10% and 90% points. Its count includes its share of the bonds, so a formally empty shell has one too.", "Energies are from the Fermi level, and states are counted down to −12 eV, or −17 for Mo 4d and Al 3p. A shell may have gaps between its marks, so its centre is a mean and needn't be a level. Weight in a distant band can pull a mark far out, and the centre too.", "Densities of states are of both spins, and are converged to about 5%, except beside narrow peaks and in dips. Those at the Fermi level are averaged over about 0.1 eV, so beside a steep edge they take in its tail.", "The rest of the states lies in shells that aren't named, such as most elements' outer s, or in no orbital, as between the atoms. Most metals' empty p shells aren't projected on, so their neighbours' counts and shares take in part of that weight.", "The remaining notes are on the crystal's structure and ground state.", "r²SCAN puts the magnetic metals Cr, Fe and Co too low in energy beside many of their compounds, so one that has been made can seem unstable, most of all where that element is among its competing phases.", "r²SCAN can give a metal moments that are too large, or that the real one lacks, and can choose the wrong order."], "values": {"filled_shells": {"Mo 4d": {"electrons_per_atom": 5.3, "centre_eV": -2.96, "lower_mark_eV": -5.0, "upper_mark_eV": -0.8}, "Co 3d": {"electrons_per_atom": 7.9, "centre_eV": -2.41, "lower_mark_eV": -4.3, "upper_mark_eV": -1.1}, "Al 3p": {"electrons_per_atom": 2.4, "centre_eV": -4.4, "lower_mark_eV": -8.2, "upper_mark_eV": -1.5}}, "states_at_the_fermi_level_per_eV_per_atom": 0.35, "mean_states_per_eV_per_atom_in_ranges_from_the_fermi_level": {"−1.5 to 0 eV": 0.83, "−0.3 to 0 eV": 0.35, "0 to 0.3 eV": 0.36, "0 to 1.5 eV": 0.69}, "shares_at_the_fermi_level_percent": {"Co 3d": 53, "Mo 4d": 29, "Al 3p": 9, "the rest": 9}, "states_at_the_fermi_level_per_eV_per_atom_of_its_element": {"Mo 4d": 0.62, "Co 3d": 0.37, "Al 3p": 0.092}}, "structure": {"cell": {"a": 2.78, "c": 9.361}, "sites": [["Mo", "1a", 0, 0, 0], ["Co", "1d", 0.5, 0.5, 0.5], ["Co", "2h", 0.5, 0.5, 0.1833], ["Al", "2g", 0, 0, 0.3452]], "relaxed_in": "r²SCAN", "starting_structure": "a calculated one from the Alexandria database"}, "ground_state": {"method": "r²SCAN", "program": "our DFT code", "energy_above_hull_meV_per_atom": 43, "magnetic_order": "antiferromagnetic"}, "notes_on_the_results": {"notes": ["Within 1.5 eV of the Fermi level the density of states, per eV and atom and averaged over about 0.1 eV, is highest (1.93) at −1.40 eV. Within 1.5 eV of the Fermi level it is lowest (0.33) at +0.30 eV."]}, "run_times": {"this_property": ["Our DFT code, r²SCAN single point with density of states (12 atoms, 9×9×9 k-mesh, 17×17×17 k-mesh for the density of states, spin-polarised): 65 s on 16 vCPUs (AMD EPYC)."]}}